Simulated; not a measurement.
{"formula": "BiCu3O2(SeO3)2I", "space_group": "Pmmn", "property": "effective masses", "method": {"name": "r²SCAN+rVV10 without spin–orbit coupling or phonons, as the bare bands' conductivity masses, averaged over each edge's carriers at 300 K", "program": "The DFT code and BoltzTraP2 26.3.1", "known_error": "We have no test on magnets, whose masses depend strongly on the functional."}, "notes": ["The layers lie in the ab plane.", "A carrier's mass is the harmonic mean over directions.", "The distance to the next band is the least at one k-point, among the states within 0.1 eV of the edge.", "A density-of-states mass is that of one band with both spins which would hold as many carriers.", "Spin–orbit coupling on its heavy atoms can change the masses markedly.", "The moments are held in their order, which a real crystal may have lost at 300 K. Another order, even of nearly the same energy, can halve or double a heavy mass.", "Coordinates of k are in the reciprocal axes of the conventional cell.", "The remaining notes are on the crystal's structure and ground state.", "Without a U, the gap in r²SCAN+rVV10 of a compound with moments on an open d shell can be several times too narrow.", "r²SCAN+rVV10 can choose the wrong magnetic order, or give one to a crystal that really has none."], "caution": "Some of these results are doubtful; see the notes after them.", "values": {"electron_mass_mₑ": 1.6, "electron_masses_by_direction_mₑ": {"along a": 1.1, "along b": 1.4, "along c": 4.3}, "electron_mass_within_layers_mₑ": 1.2, "electron_density_of_states_mass_mₑ": 1.0, "effective_density_of_conduction_states_at_300_K_per_cm3": 2.5e+19, "conduction_bottom_at": "zone-boundary point k = (0, 0, 0.5)", "distance_to_the_next_conduction_band_of_its_spin_eV": 0.09, "distance_to_the_conduction_bottom_of_the_other_spin_eV": 2.15, "hole_mass_mₑ": 1.5, "hole_masses_by_direction_mₑ": {"along a": 0.75, "along b": 2.2, "along c": 5.2}, "hole_mass_within_layers_mₑ": 1.1, "hole_density_of_states_mass_mₑ": 3.9, "effective_density_of_valence_states_at_300_K_per_cm3": 2e+20, "valence_top_at": "Γ", "distance_to_the_next_valence_band_of_its_spin_eV": 0.0, "distance_to_the_valence_top_of_the_other_spin_eV": 0.1}, "structure": {"origin_choice": 2, "cell": {"a": 6.362, "b": 9.709, "c": 7.303}, "sites": [["Bi", "2a", 0.25, 0.25, 0.2436], ["Cu", "2a", 0.25, 0.25, 0.7948], ["Cu", "4c", 0, 0, 0], ["Se", "4e", 0.25, 0.5554, 0.6119], ["I", "2b", 0.25, 0.75, 0.166], ["O", "4e", 0.25, 0.1138, 0.9918], ["O", "4e", 0.25, 0.1176, 0.5915], ["O", "8g", 0.0404, 0.5833, 0.7558]], "relaxed_in": "r²SCAN+rVV10", "starting_structure": "a calculated one from the Materials Project"}, "ground_state": {"method": "r²SCAN+rVV10", "program": "dft", "energy_above_hull_meV_per_atom": 0, "magnetic_order": "ferromagnetic", "kind_of_order_is_decided_in_this_method": false}, "notes_on_the_results": {"notes": ["The gap of these bands, 0.60 eV, is well under HSE06's, 2.44, but HSE06 can overstate the gaps of such compounds, so either may be the nearer.", "A check of the slopes at some points suggests that the interpolation makes the holes about 11% too heavy.", "The remaining notes are on the crystal's structure and ground state.", "The magnetic order is undecided, since the lowest states are too close to rank with confidence.", "The gap depends on the order: in r²SCAN+rVV10 and on the same k-points, another state, with opposed spins and no net moment, has a gap that is 0.09 eV wider.", "The ground state's band edges weren't searched for again with spin–orbit coupling, so its gap with that may be too wide."]}, "run_times": {"this_property": ["r²SCAN+rVV10 single point with band energies, 8 runs (30 atoms, 96 k-points, spin-polarised): from 40 s (bands at 30 k-points) to 2.2 min (bands at 186 k-points) on 16 vCPUs (AMD EPYC), summing to 14 min.", "BoltzTraP2, band interpolation and Boltzmann transport (30 atoms, 14 bands, 678 irreducible k-points): 17 s on 4 vCPUs (AMD EPYC).", "Together these used 3.7 vCPU-hours."]}}